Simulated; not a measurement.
{"property": "how strain changes a hop's barrier", "host": "zinc-blende GaSb", "formula": "GaSb", "defect": "Zn on a site of Ga paired with a vacancy of Ga", "symbol": "Zn_Ga–v_Ga", "method": "Plane-wave PAW DFT, in a supercell of 256 sites with one k-point away from Γ, Gaussian smearing of 0.01 eV and no symmetry, at 0 K and without vibrations, dispersion or spin–orbit coupling. The starts are the lowest form and the highest saddle of the lowest path for long-range travel that a search with elastic bands had found in r²SCAN, without strain and with an older build. That path keeps the vacancy within 6.0 Å of the guest. r²SCAN relaxed the atoms to 0.005 eV/Å without strain, and to 0.01 at each strain of the series. The saddle, to twice those forces, came from a minimum-mode search that tested its curvature and order once but not its ends, and was mostly followed by relaxations across that mode and our own Newton steps along it. HSE06 and PBEsol each moved the atoms again, without strain. Each method has its own lattice and elastic constants, and its cutoff's middle is 450 eV in r²SCAN, 390 eV in HSE06 and 390 eV in PBEsol. Each relaxed cell was searched for lower electronic states. A strained one starts from the unstrained structure and magnetic order, so another form may come lower under strain. Dipoles come from the stress less the perfect supercell's, averaged over the defect's own symmetry. Charged formation energies have Kumagai and Oba's correction, with r²SCAN's static permittivity and its slope in the strain. Their dipoles take the band edge's own slope, in place of the program's estimated offset. A barrier is a plain difference of energies.", "known_error": "This kind missed its check against measurements. The main methods missed five measured migration volumes, all small, by 93% of their mean size on average. Only one was in a host with a gap, germanium, where r²SCAN has the right sign but over twice the size. No saddle's anisotropy was checked. A migration volume can depend on the supercell's size, mostly in oxides and Ge. In r²SCAN a larger supercell changed 13 of 77 migration volumes by over 10% and 0.5 Å³, with a median of 19% among those. Ten of them were among the 32 in oxides, and two among the five in Ge.", "definitions": "Strain and stress are positive in tension. The conventional cell's a lies along x and its b in the plane of x and y, and tensors are listed as xx, yy, zz, yz, xz and xy. The elastic dipole is minus the formation energy's slope in the strain, with the atoms' chemical potentials fixed. The relaxation volume is that energy's slope in the pressure, where 1 Å³ is 6.24 meV/GPa. It's the crystal's change of volume at a fixed number of sites. An atom's listed neighbours are only its nearest, and may leave out bonds that are over about a tenth longer. So these volumes and the series leave out the new site that a vacancy's atom may take elsewhere, which its formation volume and enthalpy would include. A charged defect's values depend on where its electrons go, and have the Fermi level tied to the valence band's top unless they name the conduction band. Where a strain splits either edge, dipoles and slopes take its mean. The barrier is the saddle's energy over the lowest form's, which needn't lie beside it, and leaves out the defect's formation. The migration dipole is the saddle's less the mean over the lowest form's orientations, and a positive migration volume means that pressure raises the barrier. Under biaxial strain the crystal is a film on the named plane with a free face, and under uniaxial stress a bar along the named direction with free sides, both by linear elasticity. Slopes are for the printed orientation under each equivalent plane or direction. The series takes at each sign the one that lowers the energy most, as if the defect could turn, and does so for the form and the saddle separately, so it gives the easiest copy of this hop, which needn't be enough for long-range travel. The barrier's slopes hold only while a strain splits the lowest form's orientations by less than kT.", "notes": ["The guest and the vacancy have formal charges of one sign, so the pair may not stay together.", "Another saddle on the path lay within 0.15 eV of this one, and could become the highest under strain.", "At the charge -4: In the search this pair lay above its separated parts at every Fermi level, so it isn't bound, and would last only while they can't move.", "This charge needn't be the stable one at a given Fermi level.", "In r²SCAN the correction for the charge's images gives +8 Å³ of the relaxation volume of the lowest form, which is less sure for that.", "In r²SCAN the correction for the charge's images gives +8 Å³ of the relaxation volume of the saddle, which is less sure for that."], "host_crystal": {"space_group": "F-43m", "a_b_c_Å": {"r²SCAN": [6.132, 6.132, 6.132], "HSE06": [6.141, 6.141, 6.141], "PBEsol": [6.111, 6.111, 6.111]}, "volume_per_atom_Å3": {"r²SCAN": 28.82, "HSE06": 28.94, "PBEsol": 28.53}, "bulk_modulus_GPa": {"r²SCAN": 54, "HSE06": 54, "PBEsol": 48}, "elastic_constants_in_r²SCAN_GPa": {"C11": 87, "C12": 37, "C44": 44}, "band_gap_eV": {"r²SCAN": 0.42, "HSE06": 0.73}, "gap_under_pressure_meV_per_GPa": {"r²SCAN": 141.1, "HSE06": 153.1}}, "lowest_form": {"charge": -4, "net_spin_μB": 0, "structure_in_r²SCAN": {"point_group_within_0.04_Å": "m", "in_words": "One Zn has 4 Sb at 2.61 to 2.65 Å, and lies 0.19 Å from a site of Ga, which in the perfect crystal has 4 neighbours at a mean 2.65 Å. A site of Ga, which in the perfect crystal has 4 neighbours at a mean 2.65 Å, is empty, with 4 Sb at 2.31 to 2.33 Å from its middle. The host's other largest moves are Sb by 0.35 Å, Sb by 0.33 Å, Sb by 0.33 Å and Sb by 0.32 Å.", "nearest_atoms_Å": ["Zn -1.48 -1.48 -0.05", "Sb 2.81 2.81 -1.28", "Sb 0.14 0.14 -1.29", "Sb 0.12 2.81 1.40", "Sb 2.81 0.12 1.40", "Sb -3.06 -3.06 -1.45", "Sb -3.05 -0.07 1.55", "Sb -0.07 -3.04 1.55"]}, "Bader_charges_and_volumes_in_r²SCAN": "Zn +0.30 e and 18.9 Å³; the perfect host's Ga +0.38 e and 20.9 Å³; the perfect host's Sb -0.38 e and 36.8 Å³", "elastic_dipole_eV": {"r²SCAN": [-6.7, -6.7, -6.4, 0.2, 0.2, -0.3], "HSE06": [-6.4, -6.4, -6.1, 0.2, 0.2, -0.2]}, "relaxation_volume_Å3": {"r²SCAN": -19.8, "HSE06": -18.9}, "relaxation_volume_with_the_Fermi_level_at_the_conduction_band_Å3": {"r²SCAN": -110.2, "HSE06": -117.0}}, "saddle": {"charge": -4, "net_spin_μB": 0, "structure_in_r²SCAN": {"point_group_within_0.04_Å": "1", "in_words": "One Zn has 4 Sb at 2.55 to 2.67 Å, and lies 0.24 Å from a site of Ga, which in the perfect crystal has 4 neighbours at a mean 2.65 Å. One Ga lies between the sites, with 1 Sb at 2.58 Å and 3 Sb at 2.82 to 2.99 Å. A site of Ga, which in the perfect crystal has 4 neighbours at a mean 2.65 Å, is empty, with 1 Sb at 2.25 Å, 2 Sb at 2.45 to 2.51 Å and 1 Sb at 3.42 Å from its middle. A site of Ga, which in the perfect crystal has 4 neighbours at a mean 2.65 Å, is empty, with 4 Sb at 2.29 to 2.66 Å from its middle. The host's other largest moves are Sb by 0.77 Å, Sb by 0.40 Å and Sb by 0.37 Å.", "nearest_atoms_Å": ["Zn -1.28 -2.26 -1.14", "Ga 0.44 0.34 0.21", "Sb -2.40 2.29 3.28", "Sb 3.28 2.26 -2.41", "Sb 0.89 2.87 -0.01", "Sb 0.39 -0.49 3.28", "Sb -2.41 -0.51 0.43", "Sb 3.23 -0.56 0.49", "Sb -2.71 -3.75 -2.65", "Sb 0.30 -0.63 -2.43", "Sb 0.40 -3.60 0.46"]}, "Bader_charges_and_volumes_in_r²SCAN": "Zn +0.28 e and 18.3 Å³; Ga +0.43 e and 20.3 Å³", "elastic_dipole_eV": {"r²SCAN": [-8.8, -2.6, -8.0, -0.1, 2.3, -0.2], "HSE06": [-8.7, -2.7, -7.7, 0.1, 2.2, -0.4]}, "relaxation_volume_Å3": {"r²SCAN": -19.3, "HSE06": -19.0}, "relaxation_volume_with_the_Fermi_level_at_the_conduction_band_Å3": {"r²SCAN": -109.8, "HSE06": -117.0}}, "hop": {"largest_moves_between_its_ends": "Ga by (3.0, 0.0, -3.0) Å", "barrier_eV": {"r²SCAN": 1.87, "HSE06": 1.91, "PBEsol": 1.61}, "migration_dipole_eV": {"r²SCAN": [-2.2, 4.0, -1.3, -0.1, 2.3, -0.2], "HSE06": [-2.4, 3.7, -1.3, 0.1, 2.2, -0.4], "PBEsol": [-1.9, 3.1, -1.5, 0.2, 2.9, -0.2]}, "migration_volume_Å3": {"r²SCAN": 0.5, "HSE06": 0.0, "PBEsol": -0.3}, "slopes_of_the_barrier": {"meV_per_%_of_biaxial_strain": {"(0 0 1)": {"r²SCAN": -29, "HSE06": -24, "PBEsol": -26}, "(0 1 0)": {"r²SCAN": 69, "HSE06": 68, "PBEsol": 63}, "(1 0 0)": {"r²SCAN": -46, "HSE06": -43, "PBEsol": -34}}, "meV_per_%_of_strain_under_uniaxial_stress": {"[1 1 0]": {"r²SCAN": -13, "HSE06": -8, "PBEsol": -11}, "[1 -1 0]": {"r²SCAN": -16, "HSE06": -15, "PBEsol": -15}, "[1 0 -1]": {"r²SCAN": 58, "HSE06": 56, "PBEsol": 61}, "[0 1 1]": {"r²SCAN": -22, "HSE06": -22, "PBEsol": -18}, "[0 1 -1]": {"r²SCAN": -23, "HSE06": -20, "PBEsol": -15}, "[1 0 1]": {"r²SCAN": 10, "HSE06": 10, "PBEsol": 0}}}, "classical_rates_with_an_assumed_prefactor_of_1e13_per_s": {"at_400_°C": {"log10_of_hops_per_s": {"r²SCAN": -1.0, "HSE06": -1.3, "PBEsol": 0.9}, "factor_at_1_GPa_of_pressure": {"r²SCAN": 0.95, "HSE06": 1.0, "PBEsol": 1.0}, "range_of_the_methods_in_decades": 2.3}}}, "agreement_of_the_methods": "Each of the defect's volumes and slopes has 2 to 3 methods. Of the 13 that aren't close to zero, they differ on the sign of 1 (the uniaxial slope for the barrier on [1 0 1]), and their range is a median 9% of the largest size.", "series_in_r²SCAN": {"hydrostatic_pressure": {"volume_change_%": [-1.5, 0.0, 1.5], "pressure_GPa": [0.83, 0.0, -0.77], "lowest_form": {"mean_distance_from_Zn_to_its_4_nearest_Sb_Å": [2.625, 2.638, 2.651], "mean_distance_from_an_empty_site_of_Ga_to_its_neighbours_Å": [2.291, 2.323, 2.356]}, "saddle": {"mean_distance_from_Zn_to_its_4_nearest_Sb_Å": [2.604, 2.613, 2.623], "mean_distance_from_an_empty_site_of_Ga_to_its_neighbours_less_any_that_has_left_its_site_Å": [2.542, 2.568, 2.595]}, "barrier_eV": [1.872, 1.872, 1.867]}, "biaxial_strain_on_(0 0 1)_unless_another_is_named": {"strain_%": [-2.0, -1.0, 0.0, 1.0, 2.0], "stress_GPa": [-1.99, -0.96, 0.0, 0.89, 1.71], "volume_change_per_unit_strain": 1.15, "lowest_form": {"plane": ["(0 0 1)", "(0 0 1)", null, "(0 1 0)", "(0 1 0)"], "mean_distance_from_Zn_to_its_4_nearest_Sb_Å": [2.62, 2.629, 2.638, 2.649, 2.661], "mean_distance_from_an_empty_site_of_Ga_to_its_neighbours_Å": [2.279, 2.3, 2.323, 2.348, 2.378]}, "saddle": {"plane": ["(0 1 0)", "(0 1 0)", null, "(1 0 0)", "(1 0 0)"], "mean_distance_from_Zn_to_its_4_nearest_Sb_Å": [2.599, 2.606, 2.613, 2.619, 2.63], "mean_distance_from_an_empty_site_of_Ga_to_its_neighbours_less_any_that_has_left_its_site_Å": [2.527, 2.548, 2.568, 2.59, 2.611]}, "barrier_eV": [1.726, 1.803, 1.872, 1.815, 1.734]}, "uniaxial_stress_along_[1 1 0]_unless_another_is_named": {"strain_%": [-1.0, 0.0, 1.0], "stress_GPa": [-0.92, 0.0, 0.87], "volume_change_per_unit_strain": 0.56, "lowest_form": {"direction": ["[1 1 0]", null, "[0 1 1]"], "mean_distance_from_Zn_to_its_4_nearest_Sb_Å": [2.634, 2.638, 2.643], "mean_distance_from_an_empty_site_of_Ga_to_its_neighbours_Å": [2.312, 2.323, 2.335]}, "saddle": {"direction": ["[1 0 -1]", null, "[0 1 -1]"], "mean_distance_from_Zn_to_its_4_nearest_Sb_Å": [2.611, 2.613, 2.617], "mean_distance_from_an_empty_site_of_Ga_to_its_neighbours_less_any_that_has_left_its_site_Å": [2.555, 2.568, 2.579]}, "barrier_eV": [1.816, 1.872, 1.848]}}, "run_times": ["r²SCAN relaxation and search for lower states of the perfect supercell, in the DFT code (256 atoms): 336 s on 32 vCPUs (Intel Xeon).", "r²SCAN relaxation and search for lower states, in the DFT code (255 atoms): 711 s on 32 vCPUs (AMD EPYC 9755).", "r²SCAN relaxations and searches for lower states under strain of the perfect supercell, in the DFT code, 8 runs (256 atoms): 1,052 to 2,078 s each on 32 vCPUs (AMD EPYC 9755).", "r²SCAN relaxations and searches for lower states under strain, in the DFT code (255 atoms): 5,641 s on 32 vCPUs (AMD EPYC 9755).", "r²SCAN saddle search and search for lower states, in the DFT code (255 atoms): 3,533 s on 32 vCPUs (AMD EPYC 9755).", "r²SCAN saddle searches and searches for lower states under strain, in the DFT code (255 atoms): 9,985 s on 32 vCPUs (AMD EPYC 9755).", "HSE06 relaxation and search for lower states of the perfect supercell, in the DFT code (256 atoms): 101 s on one H100.", "HSE06 relaxation and search for lower states, in the DFT code (255 atoms): 110 s on one H100.", "HSE06 saddle search and search for lower states, in the DFT code (255 atoms): 129 s on one H100.", "PBEsol relaxation and search for lower states of the perfect supercell, in the DFT code (256 atoms): 371 s on 32 vCPUs (AMD EPYC 9755).", "PBEsol relaxation and search for lower states, in the DFT code (255 atoms): 492 s on 32 vCPUs (AMD EPYC 9755).", "PBEsol saddle search and search for lower states, in the DFT code (255 atoms): 522 s on 32 vCPUs (Intel Xeon 6975P-C)."]}